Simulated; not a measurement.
{"formula": "La2Cu7Ga3", "space_group": "P2/m", "property": "Bader charges", "method": {"name": "r²SCAN, with Bader's analysis of the density", "program": "our DFT code", "known_error": "In our tests on over 100 crystals, our DFT code's and VASP's mean charges of an element differed by 0.01 e in the median, and by about 0.3 e at most, in perchlorates, where our DFT code's match a calculation with all the electrons."}, "notes": ["A Bader charge is not an oxidation state: in a salt it's usually smaller, and in an alloy it also counts how the atoms share the space.", "Our own script averages the atoms' charges, and gives any maximum of the density on a bond between two like atoms of a non-metal or metalloid to those atoms.", "Electrons between the atoms, as in an electride, count as an atom's unless the density has a maximum there."], "values": {"mean_charges_e": {"La": 1.44, "Cu": -0.32, "Ga": -0.22}, "mean_basin_volumes_Å3": {"La": 21.2, "Cu": 14.6, "Ga": 17.1}}, "structure": {"cell": {"a": 5.215, "b": 4.17, "c": 9.029, "beta": 90.72}, "sites": [["La", "2m", 0.2532, 0, 0.2495], ["Cu", "1b", 0, 0.5, 0], ["Cu", "1e", 0.5, 0.5, 0], ["Cu", "1f", 0, 0.5, 0.5], ["Cu", "2m", 0.2404, 0, 0.5825], ["Cu", "2m", 0.2507, 0, 0.9199], ["Ga", "1h", 0.5, 0.5, 0.5], ["Ga", "2n", 0.2371, 0.5, 0.7568]], "relaxed_in": "r²SCAN", "starting_structure": "a calculated one, made by putting other elements into a structure from the Materials Project or the Crystallography Open Database and relaxing it with the learned potential PET-OMat"}, "ground_state": {"method": "r²SCAN", "program": "our DFT code", "energy_above_hull_meV_per_atom": 15, "magnetic_order": "none"}, "run_times": {"this_property": ["Our DFT code, r²SCAN single point with Bader charges (12 atoms, 448 k-points): 32 s on 16 vCPUs (AMD EPYC)."]}}